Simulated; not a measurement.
{"formula": "ZnGeP2", "space_group": "I-42d", "property": "how the gap and the moments change with volume and pressure", "method": {"name": "a calculation under pressure, starting from the crystal as relaxed in r²SCAN+D4", "program": "our DFT code", "run_in": "r²SCAN+D4", "as_run": ["Our DFT code calculated the response to pressure, in r²SCAN+D4."], "in_general": "The crystal is held at 2% less and more volume, or 1% if its gap is narrow, with its shape and atoms relaxed, in the ground state's own method and magnetic order. The gap is that method's own, and not a hybrid's. No slope counts where the two sides differ widely, as when another band edge or spin state takes over. Our DFT code or VASP gives each cell's forces, stress, moments and levels. Our DFT code relaxes the atoms, and our own scripts do so for VASP, whose stress they correct for its cutoff. They also choose the cells and take differences."}, "notes": ["Our DFT code calculated the response to pressure, in r²SCAN+D4."], "values": {"gap's_slope_with_the_logarithm_of_the_volume_in_eV": 1.39, "gap's_slope_with_pressure_in_meV_per_GPa": -16.0, "least_direct_gap's_slope_with_the_logarithm_of_the_volume_in_eV": 2.12, "growth_of_the_moments_for_1%_more_volume_in_%": null, "bulk_modulus_under_hydrostatic_pressure_in_GPa": 87}, "structure": {"cell": {"a": 5.427, "c": 10.691}, "sites": [["Zn", "4a", 0, 0, 0], ["Ge", "4b", 0, 0, 0.5], ["P", "8d", 0.2539, 0.25, 0.125]], "relaxed_in": "r²SCAN+D4", "starting_structure": "a measured one from the Crystallography Open Database"}, "notes_on_the_results": {"notes": ["Under pressure: with 2% less and more volume (steps of 0.02 in ln V), and the shape and atoms relaxed, the pressure changes by +1.82 and −1.66 GPa, which is a bulk modulus of 87.0 GPa. Each 1% of volume changes a by 0.34% and c by 0.32%.", "The r²SCAN+D4 gap changes by −29 meV when squeezed and by +26 meV when stretched, so dE/d ln V is 1.39 eV and dE/dP is −16.0 meV per GPa.", "The least direct gap changes by −43 meV when squeezed and by +42 meV when stretched, so its dE/d ln V is 2.12 eV and its dE/dP is −24.4 meV per GPa."]}, "run_times": {"this_calculation": ["Our DFT code, r²SCAN+D4 relaxation in a fixed cell, 5 runs (8 atoms, 245 k-points): from 41 s (1 step) to 93 s (3 steps) on 4 vCPUs (Intel Xeon), summing to 5.0 min.", "Our DFT code, r²SCAN+D4 single point with band energies, 3 runs (8 atoms, 75 k-points, bands at 42 k-points): 9 to 28 s each on 4 vCPUs (Intel Xeon), summing to 60 s.", "Together these used 24 vCPU-minutes."]}}